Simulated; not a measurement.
{"material": "amorphous Si₅₀K₂₅P₂₅ oxide", "nominal_atomic_percent": {"K": 9.09, "O": 63.64, "P": 9.09, "Si": 18.18}, "how_its_cells_were_made": "The learned potential PET-MAD-S 1.6 cooled 6 melts of about 99 atoms (starting temperature 3500 to 4400 K) at 77 to 97 K/ps, with its pressure corrected to DFT's, to 45% of their starting temperature, and then to 300 K in a few ps. VASP, in r²SCAN+rVV10 without spin, then relaxed each glass's atoms and volume at 0 K. Springs kept the hot anions from pairing. So fast a quench leaves more disorder than a real glass has, and the composition may really crystallise or unmix.", "cell": "Number 6 of 6. One cell's values scatter about the glass's.", "atoms_in_the_cell": {"K": 9, "O": 63, "P": 9, "Si": 18}, "structure": {"method": "A learned potential's quench, last relaxed in r²SCAN+rVV10 by our DFT code.", "cubic_cell_side_angstrom": 11.404, "positions_angstrom": {"K": [[3.64, 11.04, 2.22], [3.4, 5.95, 10.54], [6.64, 5.37, 4.78], [1.37, 0.43, 4.28], [0.32, 8.22, 2.5], [4.44, 7.62, 2.88], [8.07, 5.63, 0.86], [6.16, 11.28, 8.1], [9.67, 0.2, 2.04]], "O": [[0.89, 10.66, 1.85], [6.17, 11.4, 0.94], [0.01, 2.11, 2.68], [4.66, 2.02, 7.33], [9.05, 9.0, 2.22], [3.99, 4.13, 2.39], [5.56, 10.96, 5.4], [4.4, 4.42, 6.5], [2.49, 6.26, 1.75], [4.72, 9.0, 6.84], [5.68, 2.98, 3.72], [5.7, 2.32, 10.73], [10.32, 10.85, 4.72], [8.27, 3.34, 4.15], [4.47, 8.35, 9.49], [6.39, 7.36, 8.06], [5.87, 5.03, 11.08], [9.93, 2.14, 9.84], [11.03, 3.69, 5.15], [5.45, 4.02, 8.69], [3.0, 3.69, 8.4], [8.25, 5.83, 8.38], [2.13, 8.57, 10.03], [4.64, 9.6, 0.16], [7.86, 7.42, 10.24], [1.83, 4.61, 3.83], [7.82, 3.51, 9.94], [4.91, 1.93, 1.6], [11.32, 6.31, 4.59], [7.15, 9.64, 3.78], [10.52, 8.29, 6.13], [3.52, 9.58, 4.37], [6.86, 10.0, 10.34], [2.07, 5.54, 6.37], [10.79, 5.94, 7.34], [0.52, 1.09, 11.34], [3.15, 11.08, 6.53], [7.21, 0.84, 3.66], [10.01, 1.38, 6.26], [8.58, 8.32, 7.93], [7.34, 2.47, 1.73], [4.2, 6.43, 5.13], [3.36, 1.94, 3.55], [0.56, 2.81, 7.3], [8.08, 11.15, 5.86], [9.4, 3.69, 7.26], [8.98, 6.04, 5.84], [1.56, 3.73, 1.44], [1.31, 10.3, 8.26], [2.17, 1.26, 8.52], [7.99, 1.4, 8.52], [3.8, 10.67, 9.05], [10.96, 4.6, 2.68], [7.27, 7.28, 2.96], [11.03, 8.49, 8.75], [10.71, 3.34, 0.56], [3.93, 6.59, 7.65], [2.56, 10.73, 11.17], [9.96, 10.53, 7.27], [7.94, 1.29, 11.11], [0.08, 10.07, 10.72], [0.91, 3.21, 9.84], [6.63, 9.04, 1.38]], "P": [[3.51, 5.82, 6.3], [9.63, 11.32, 5.94], [0.12, 3.34, 1.9], [7.75, 7.28, 8.79], [4.42, 2.69, 2.84], [6.16, 10.01, 0.22], [7.66, 8.68, 2.6], [4.41, 3.41, 7.71], [8.35, 2.01, 9.81]], "Si": [[6.41, 1.64, 0.65], [1.05, 10.97, 0.32], [10.59, 2.89, 6.48], [7.25, 2.47, 3.38], [11.25, 2.39, 10.73], [4.17, 10.08, 5.69], [3.51, 9.58, 10.26], [4.83, 7.9, 8.01], [6.16, 3.8, 10.19], [2.65, 11.21, 8.06], [10.51, 6.71, 5.9], [10.05, 8.92, 7.56], [6.96, 11.01, 4.64], [1.65, 2.75, 8.47], [0.8, 9.34, 9.47], [2.49, 4.82, 2.35], [0.28, 4.77, 4.18], [9.29, 5.28, 7.28]]}}, "density": {"method": "The volume that VASP's r²SCAN+rVV10 gave after the learned potential's quench.", "known_error": "It was 4% from the measured density (root mean square) in 45 oxide glasses and dense films.", "g_per_cm3": 2.4}, "thermal_conductivity": {"method": "Calculated by the harmonic theory of Allen and Feldman, in r²SCAN+rVV10 without spin, by our plane-wave PAW DFT code. That relaxed the cell's atoms again at its volume, to 0.003 eV/Å, and found its force constants by perturbation theory, at 500 eV and Γ. They were interpolated to 4×4×4 wavevectors, with the long-ranged forces of the Born charges. A mode's diffusivity sums its couplings to the others by the heat flux, and we gave that sum's delta function a Gaussian's standard deviation of 1.4 meV, which is four spacings of the lower half of the modes. The modes have Bose–Einstein statistics, and the structure is frozen at every temperature. Anharmonicity, the long free paths of sound waves, any electrons' heat and a film's interfaces are left out.", "known_error": "It usually reads low, and it failed its check on films. For about 55 bulk oxide glasses at room temperature, it gave a median 0.8 of the measured value, and 0.65 to 1.1 for eight in ten. About a quarter of those were measured as diffusivities, which we multiplied by our own heat capacities. For 19 oxide and nitride films the median was 0.8 too, but that range was 0.5 to 1.6, and it predicted the changes between one laboratory's films no better than assuming none. In–Zn and In–Ga–Zn oxides read 0.45 to 0.75, and no oxide of Hf or Zr could be checked. Other temperatures are nearly unchecked, and the cold values can be much lower still, as Si₃N₄'s was at 100 K.", "at_300_k_w_per_m_k": 0.631, "along_x_y_and_z_at_300_k_w_per_m_k": [0.704, 0.604, 0.586], "by_temperature_w_per_m_k": {"100 K": 0.353, "150 K": 0.461, "200 K": 0.535, "250 K": 0.589, "300 K": 0.631, "400 K": 0.689, "500 K": 0.727, "600 K": 0.752}}, "dielectric_response": {"method": "Perturbation theory in r²SCAN+rVV10 by our DFT code, on a shifted 2×2×2 mesh, with the ions' part from the harmonic modes at Γ. One soft mode can dominate that part in a cell.", "known_error": "These weren't themselves checked against measurements. In 356 oxide cells both constants were a median 2% above those of a method in VASP, whose static constant erred by about 25% against measured oxides. That one was 1.6 to 1.8 times too high for five of nine films with much La or Zr, and only 0.4 to 0.6 of the four highest measured constants, those of Nb₂O₅, SrTa₂O₆, LaLuO₃ and a bismuth borate.", "electronic_dielectric_constant": 2.24, "static_dielectric_constant": 5.49, "mean_born_charges_e": {"K": 1.19, "O": -1.56, "P": 3.39, "Si": 3.18}}, "run_times": ["r²SCAN+rVV10 relaxation, perturbation theory with a field and Allen–Feldman sums in our DFT code (99 atoms): 469 s on 16 vCPUs (AMD EPYC)."]}